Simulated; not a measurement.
{"subject": "A step of wet etching: the Si–Si bond of SiH₂(SiH₃)–SiH₃, attacked in water by water, helped by NH₃, with 3 further water molecules", "context": "The cluster is a free molecule that stands for one site of silicon, with no lattice to hold it. The etchant is met in ammonia and the SC-1 clean. Clusters and etchants are crossed systematically, so this needn't be a workable etch, and one step's rate isn't a film's etch rate.", "cluster_smiles": "[SiH3][SiH2:1][SiH3:2]", "etchant_smiles": "[OH2:3].N", "numbered_atoms": "1 is the centre, 2 leaves it, and 3 or an atom like it attacks. Protons on N, O, S and halogens are free to move, so the names are of the starting forms.", "total_charge": 0, "method": {"search": "A learned potential (OrbMol-v2), with a correction for the solvent that we fitted to DFT, searched at random for the complexes, intermediates and saddles, with protons passing directly or by way of the other molecules. It kept only paths on which the named etchant breaks the named bond, though a water may bind the centre too, and which leave the cluster's other bonds whole. So an attack by another of the molecules, on another bond or on a capping group may be faster. Most of that search ran on a quicker network that we taught to copy the potential, which then refined the lowest. All structures are closed shells, so no path by way of radicals, or of the solid's own electrons and holes, was searched.", "structures_and_vibrations": "B3LYP-D4 in PySCF, in a C-PCM continuum of water with SMD's radii (but at least 2 Å for metals), then converged the lowest candidates, followed each saddle downhill to both its ends by relaxations in short steps, and gave the vibrations, by differences of its forces. Its basis is def2-SVP on H to F, and def2-TZVP on heavier atoms without the main groups' f functions, with diffuse functions on N, chalcogens and halogens. Every structure, vibration and energy here is from DFT or beyond. ", "energies": "Final energies are single points by PySCF, in the def2-TZVPD basis with density fitting, in SMD's continuum of water at 25 °C, with SMD18's radii for Br and I and at least 2 Å for each metal. Elements past Kr have def2's scalar-relativistic core potentials, and there is no other relativity, no spin–orbit coupling and no counterpoise correction. The second continuum is C-PCM, with 1.2 times the van der Waals radii (1.32 Å for H, and at least 2.4 Å for metals) and no surface tensions. The values in a vacuum are on the same structures. There most ions with two or more negative charges don't bind their last electrons, which only the basis holds in. CCSD(T) is a composite estimate of its basis limit in a vacuum, with ωB97M-V's solvation energy added: Hartree–Fock in quadruple zeta, MP2's correlation extrapolated from triple and quadruple zeta (both by PySCF), and Psi4's DLPNO-CCSD(T) less its local MP2 in triple zeta, with its normal cut-offs, but for a tight one on pairs and looser ones on triples. The bases are jun-cc-pV(n+d)Z for H, B to F and Al to Cl, cc-pwCVnZ for the d block, and aug-cc-pwCVnZ less its highest diffuse shell for the heavier p block, with core potentials from Cu on. The d block's outer cores and the heavier p block's d shells are correlated, and other cores are frozen. On 14 small reactions of ours, the local approximation was 0.014 eV (0.6% of their mean size) from canonical CCSD(T) on average, and at most 0.04 eV (3%), and bound every complex a little too weakly.", "charges_and_bond_orders": "Charges, Wiberg's bond orders (both in intrinsic atomic orbitals) and frontier levels are ωB97M-V's in SMD. Atoms are numbered by their lines in that point's own structure, and angles are in degrees.", "free_energies": "A free energy adds to each method's energy the zero-point and thermal terms of a rigid rotor and harmonic oscillator, with Grimme's free-rotor entropy for soft modes, at 1 mol/L. Each state is the lowest arrangement that was found for it, with no symmetry number or entropy of conformers, so values are for one bond. Changes of conformer and of hydrogen bonds, the moves of protons away from an intermediate's centre or within the reactants' and products' complexes, and a metal's uptake of water are all taken to be fast.", "barriers_and_rates": "The barrier is the largest rise in free energy along the path, from the separate reactants, their complex, or any intermediate that is reached before that rise's top. B3LYP-D4, with estimated thermal terms, judges which minima off the path are so reached. But where such a minimum seemed deep enough to raise the barrier, and its way in lay within about 30 kJ/mol of that top, ωB97M-V at 25 °C settles it for all methods. Every method's barrier is along the path that is lowest by ωB97M-V, which needn't be its own lowest. Rates are Eyring's, with no tunnelling or recrossing. The continuum is that of pure water at 25 °C at every temperature, which is a rough stand-in for a hot or concentrated bath, and its own entropy is counted in the energy. Bringing molecules together costs a gas's entropy here, so a barrier from the separate reactants probably grows too fast with temperature, by roughly 15 kJ/mol in 100 K, and these rates give no reliable activation energy."}, "known_errors": "These calculations missed their check against measurements, in every method. On 31 measured rates of molecules in water, ωB97M-V's barriers are 13 kJ/mol (17%) off on average, which is over a hundredfold in rate. It orders 49 of 53 clearly different pairs of molecules' rates rightly, but its differences are about as far off as the measured ones are large. Against 19 etch rates of Si, Ge and their compounds, each taken as one site's barrier, it's 27 kJ/mol (30%) off, and orders only 16 of 21 clear pairs rightly, so it doesn't predict selectivities. Its 22 activation energies are 30 kJ/mol (51%) too low on average. No molecule tested an oxidation, fluoride's attack on Si, or any bond of Si or Ge but Si–O, and nothing tested HfO₂, ZrO₂, a low-k film or any III–V compound but AlN. For Si–Si and Si–H bonds, ωB97M-V's barriers are 4 kJ/mol (5%) off on average against five etch rates of silicon, in baths with no oxidant. Water's own path also runs in such a bath, so a barrier above water's doesn't mean that this etchant slows the step. In our own tests, three new searches in place of the one, with an earlier and less thorough way of following them up, moved 102 barriers by 4 kJ/mol (6%) on average, 13 of them by over 10, and by at most 26. Converging and vibrating the structures again in a triple-zeta basis on every atom moved 21 smaller cases' barriers by 1.2 kJ/mol (1.4%) on average, and by at most 4. The forces leave out the grid's response. Adding it, on a finer grid, moved 34 structures' free energies by 0.3 kJ/mol on average (0.4% of a typical barrier), and by at most 3.", "separate_reactants": {"about": "The zero of every level is the cluster alone at 1 mol/L, and the etchant together with its waters at 1 mol/L, each in the continuum.", "cluster": {"centre": "Si2", "centre's_charge": 0.2, "centre's_neighbours": [{"atoms": "Si2–Si3", "group": "SiH₃, which leaves", "length_ang": 2.348, "bond_order": 1.01, "charge": 0.4}, {"atoms": "Si2–Si1", "group": "SiH₃", "length_ang": 2.347, "bond_order": 1.01, "charge": 0.4, "angle_from_the_leaving_atom": 111}, {"atoms": "Si2–H7", "group": "H", "length_ang": 1.489, "bond_order": 0.96, "charge": -0.11, "angle_from_the_leaving_atom": 110}, {"atoms": "Si2–H8", "group": "H", "length_ang": 1.489, "bond_order": 0.96, "charge": -0.11, "angle_from_the_leaving_atom": 110}], "highest_filled_eV": -9.796, "lowest_empty_eV": 1.121}, "etchant_with_its_waters": {"molecules": "NH₃ + 4 H₂O", "highest_filled_eV": -10.638, "imaginary_modes_counted_as_real_per_cm": ["34i"]}}, "mechanism": "associative: the centre takes a new group, and the bond breaks afterwards", "lowest_path_found": [{"point": "the reactants' complex", "molecules": "Si₃H₈ + NH₃ + 4 H₂O", "free_energy_at_25_C_kJ_per_mol": {"ωB97M-V": 28.8, "PBE0-D3(BJ)": 27.4, "r²SCAN-D4": 28.2, "LC-ωPBE-D3(BJ)": 27.7, "CCSD(T)": 32.3, "ωB97M-V in C-PCM": 35.7}, "energy_without_thermal_terms_by_ωB97M-V_kJ_per_mol": -23.3, "centre": "Si2", "centre's_charge": 0.19, "centre's_neighbours": [{"atoms": "Si2–Si3", "group": "SiH₃, which leaves", "length_ang": 2.348, "bond_order": 1.01, "charge": 0.39}, {"atoms": "Si2–Si1", "group": "SiH₃", "length_ang": 2.348, "bond_order": 1.01, "charge": 0.4, "angle_from_the_leaving_atom": 110}, {"atoms": "Si2–H12", "group": "H", "length_ang": 1.49, "bond_order": 0.96, "charge": -0.11, "angle_from_the_leaving_atom": 109}, {"atoms": "Si2–H13", "group": "H", "length_ang": 1.485, "bond_order": 0.96, "charge": -0.11, "angle_from_the_leaving_atom": 110}]}, {"point": "saddle 1", "what": "Between the two ends of its descents, Si2–O4 forms.", "unstable_mode_per_cm": "56i", "that_mode_mostly_changes": ["Si2–O4"], "free_energy_at_25_C_kJ_per_mol": {"ωB97M-V": 79.5, "PBE0-D3(BJ)": 75.4, "r²SCAN-D4": 71.9, "LC-ωPBE-D3(BJ)": 79.4, "CCSD(T)": 92.8, "ωB97M-V in C-PCM": 81.1}, "energy_without_thermal_terms_by_ωB97M-V_kJ_per_mol": 15.1, "centre": "Si2", "centre's_charge": 0.34, "centre's_neighbours": [{"atoms": "Si2–Si3", "group": "SiH₃, which leaves", "length_ang": 2.348, "bond_order": 0.98, "charge": 0.36}, {"atoms": "Si2–Si1", "group": "SiH₃", "length_ang": 2.348, "bond_order": 0.98, "charge": 0.36, "angle_from_the_leaving_atom": 118}, {"atoms": "Si2–O4", "group": "OH", "length_ang": 2.092, "bond_order": 0.25, "charge": -0.88, "hydrogen_bonds_accepted": 2, "angle_from_the_leaving_atom": 86}, {"atoms": "Si2–H12", "group": "H", "length_ang": 1.49, "bond_order": 0.92, "charge": -0.16, "angle_from_the_leaving_atom": 120}, {"atoms": "Si2–H13", "group": "H", "length_ang": 1.555, "bond_order": 0.8, "charge": -0.27, "angle_from_the_leaving_atom": 96}]}, {"point": "intermediate 1", "what": "an adduct", "molecules": "Si₃H₉O⁻ + NH₄⁺ + 3 H₂O", "free_energy_at_25_C_kJ_per_mol": {"ωB97M-V": 74.2, "PBE0-D3(BJ)": 69.8, "r²SCAN-D4": 66.9, "LC-ωPBE-D3(BJ)": 74.6, "CCSD(T)": 87.1, "ωB97M-V in C-PCM": 75.1}, "energy_without_thermal_terms_by_ωB97M-V_kJ_per_mol": 9.5, "centre": "Si2", "centre's_charge": 0.39, "centre's_neighbours": [{"atoms": "Si2–Si3", "group": "SiH₃, which leaves", "length_ang": 2.349, "bond_order": 0.97, "charge": 0.34}, {"atoms": "Si2–Si1", "group": "SiH₃", "length_ang": 2.349, "bond_order": 0.97, "charge": 0.34, "angle_from_the_leaving_atom": 118}, {"atoms": "Si2–O4", "group": "OH", "length_ang": 1.924, "bond_order": 0.34, "charge": -0.88, "hydrogen_bonds_accepted": 2, "angle_from_the_leaving_atom": 94}, {"atoms": "Si2–H12", "group": "H", "length_ang": 1.495, "bond_order": 0.9, "charge": -0.17, "angle_from_the_leaving_atom": 121}, {"atoms": "Si2–H13", "group": "H", "length_ang": 1.59, "bond_order": 0.73, "charge": -0.29, "angle_from_the_leaving_atom": 87}]}, {"point": "saddle 2", "what": "Between the two ends of its descents, Si2–Si3 breaks.", "unstable_mode_per_cm": "111i", "that_mode_mostly_changes": ["Si2–Si3"], "free_energy_at_25_C_kJ_per_mol": {"ωB97M-V": 85.0, "PBE0-D3(BJ)": 81.7, "r²SCAN-D4": 83.2, "LC-ωPBE-D3(BJ)": 92.8, "CCSD(T)": 100.4, "ωB97M-V in C-PCM": 90.6}, "energy_without_thermal_terms_by_ωB97M-V_kJ_per_mol": 23.9, "centre": "Si2", "centre's_charge": 0.68, "centre's_neighbours": [{"atoms": "Si2–Si3", "group": "SiH₃, which leaves", "length_ang": 2.85, "bond_order": 0.47, "charge": -0.09}, {"atoms": "Si2–Si1", "group": "SiH₃", "length_ang": 2.332, "bond_order": 0.97, "charge": 0.31, "angle_from_the_leaving_atom": 82}, {"atoms": "Si2–O7", "group": "OH", "length_ang": 1.759, "bond_order": 0.53, "charge": -0.91, "hydrogen_bonds_accepted": 1, "angle_from_the_leaving_atom": 171}, {"atoms": "Si2–H12", "group": "H", "length_ang": 1.489, "bond_order": 0.89, "charge": -0.16, "angle_from_the_leaving_atom": 73}, {"atoms": "Si2–H13", "group": "H", "length_ang": 1.481, "bond_order": 0.91, "charge": -0.17, "angle_from_the_leaving_atom": 86}]}, {"point": "intermediate 2", "what": "an intermediate with the bond broken and a new group on the centre", "molecules": "Si₂H₆O + SiH₃⁻ + NH₄⁺ + 3 H₂O", "free_energy_at_25_C_kJ_per_mol": {"ωB97M-V": 74.4, "PBE0-D3(BJ)": 73.8, "r²SCAN-D4": 69.5, "LC-ωPBE-D3(BJ)": 87.3, "CCSD(T)": 86.1, "ωB97M-V in C-PCM": 76.7}, "energy_without_thermal_terms_by_ωB97M-V_kJ_per_mol": 21.4, "centre": "Si2", "centre's_charge": 0.84, "centre's_neighbours": [{"atoms": "Si2–Si3", "group": "SiH₃, which leaves", "length_ang": 4.148, "bond_order": 0, "charge": -0.19}, {"atoms": "Si2–Si1", "group": "SiH₃", "length_ang": 2.352, "bond_order": 0.98, "charge": 0.34, "angle_from_the_leaving_atom": 68}, {"atoms": "Si2–O8", "group": "OH", "length_ang": 1.666, "bond_order": 0.74, "charge": -0.89, "hydrogen_bonds_accepted": 2, "angle_from_the_leaving_atom": 44}, {"atoms": "Si2–H12", "group": "H", "length_ang": 1.488, "bond_order": 0.92, "charge": -0.17, "angle_from_the_leaving_atom": 130}, {"atoms": "Si2–H13", "group": "H", "length_ang": 1.489, "bond_order": 0.91, "charge": -0.17, "angle_from_the_leaving_atom": 120}], "imaginary_modes_counted_as_real_per_cm": ["10i"]}, {"point": "saddle 3", "what": "Between the two ends of its descents, H23 moves from O6 to Si3.", "unstable_mode_per_cm": "722i", "that_mode_mostly_changes": ["Si3–H23", "O6–H23"], "free_energy_at_25_C_kJ_per_mol": {"ωB97M-V": 76.6, "PBE0-D3(BJ)": 72.8, "r²SCAN-D4": 64.4, "LC-ωPBE-D3(BJ)": 87.4, "CCSD(T)": 88.6, "ωB97M-V in C-PCM": 78.5}, "energy_without_thermal_terms_by_ωB97M-V_kJ_per_mol": 30.1, "centre": "Si2", "centre's_charge": 0.83, "centre's_neighbours": [{"atoms": "Si2–Si3", "group": "SiH₃, which leaves", "length_ang": 4.166, "bond_order": 0, "charge": -0.08}, {"atoms": "Si2–Si1", "group": "SiH₃", "length_ang": 2.347, "bond_order": 0.98, "charge": 0.36, "angle_from_the_leaving_atom": 147}, {"atoms": "Si2–O6", "group": "OH", "length_ang": 1.654, "bond_order": 0.78, "charge": -0.92, "hydrogen_bonds_accepted": 2, "angle_from_the_leaving_atom": 40}, {"atoms": "Si2–H12", "group": "H", "length_ang": 1.491, "bond_order": 0.9, "charge": -0.18, "angle_from_the_leaving_atom": 87}, {"atoms": "Si2–H13", "group": "H", "length_ang": 1.491, "bond_order": 0.9, "charge": -0.18, "angle_from_the_leaving_atom": 90}], "other_changing_bonds": [{"atoms": "Si3–H23", "length_ang": 1.932, "bond_order": 0.44}, {"atoms": "O6–H23", "length_ang": 1.153, "bond_order": 0.47}]}, {"point": "the products' complex", "molecules": "Si₂H₅O⁻ + SiH₄ + NH₄⁺ + 3 H₂O", "free_energy_at_25_C_kJ_per_mol": {"ωB97M-V": -39.9, "PBE0-D3(BJ)": -27.1, "r²SCAN-D4": -40.4, "LC-ωPBE-D3(BJ)": -33.7, "CCSD(T)": -30.9, "ωB97M-V in C-PCM": -33.3}, "energy_without_thermal_terms_by_ωB97M-V_kJ_per_mol": -87.1, "centre": "Si2", "centre's_charge": 0.86, "centre's_neighbours": [{"atoms": "Si2–Si3", "group": "SiH₄, which leaves", "length_ang": 4.073, "bond_order": 0, "charge": 0.57}, {"atoms": "Si2–Si1", "group": "SiH₃", "length_ang": 2.36, "bond_order": 0.95, "charge": 0.31}, {"atoms": "Si2–O4", "group": "O", "length_ang": 1.617, "bond_order": 0.89, "charge": -1.03, "hydrogen_bonds_accepted": 3}, {"atoms": "Si2–H12", "group": "H", "length_ang": 1.498, "bond_order": 0.89, "charge": -0.19}, {"atoms": "Si2–H13", "group": "H", "length_ang": 1.499, "bond_order": 0.87, "charge": -0.2}]}], "barrier": {"at_25_C_kJ_per_mol": {"ωB97M-V": 85.0, "PBE0-D3(BJ)": 81.7, "r²SCAN-D4": 83.2, "LC-ωPBE-D3(BJ)": 92.8, "CCSD(T)": 100.4, "ωB97M-V in C-PCM": 90.6}, "range_over_the_methods_kJ_per_mol": 18.7, "that_range_as_percent_of_ωB97M-V's_barrier": 22, "by_ωB97M-V_it_runs": "from the separate reactants to saddle 2", "its_parts_by_ωB97M-V_kJ_per_mol": {"energy_in_a_vacuum": 68.4, "the_continuum": -44.5, "zero_point_energy": 8.2, "thermal_enthalpy": -0.7, "minus_T_times_entropy": 53.7}, "the_same_rise_by_the_structures'_B3LYP-D4_kJ_per_mol": 103.7}, "rates": [{"celsius": 25, "barrier_by_ωB97M-V_kJ_per_mol": 85.0, "log10_of_the_rate_per_second_with_1_mol_per_L_of_etchant": {"ωB97M-V": -2.1, "PBE0-D3(BJ)": -1.5, "r²SCAN-D4": -1.8, "LC-ωPBE-D3(BJ)": -3.5, "CCSD(T)": -4.8, "ωB97M-V in C-PCM": -3.1}, "log10_of_the_dilute_rate_constant_from_the_separate_reactants_by_ωB97M-V_L_per_mol_s": -2.1}, {"celsius": 80, "barrier_by_ωB97M-V_kJ_per_mol": 95.1, "log10_of_the_rate_per_second_with_1_mol_per_L_of_etchant": {"ωB97M-V": -1.2, "PBE0-D3(BJ)": -0.7, "r²SCAN-D4": -0.9, "LC-ωPBE-D3(BJ)": -2.4, "CCSD(T)": -3.5, "ωB97M-V in C-PCM": -2.0}}], "net_reaction": {"about": "That bond's reaction with the neutral reagent, between separate molecules in the continuum with no explicit water, each at 1 mol/L but for water, which is pure. Against eight measured equilibria, ωB97M-V's net reactions are 28 kJ/mol (109%) too favourable for the four in which HF replaces a borate's OH, and 6 (47%) off on average for the rest.", "smiles": "O + [SiH3][SiH2][SiH3] >> O[SiH2][SiH3] + [SiH4]", "free_energy_at_25_C_kJ_per_mol": {"ωB97M-V": -72.9, "PBE0-D3(BJ)": -51.1, "r²SCAN-D4": -63.9, "LC-ωPBE-D3(BJ)": -58.8, "CCSD(T)": -66.5, "ωB97M-V in C-PCM": -77.0}, "energy_without_thermal_terms_by_ωB97M-V_kJ_per_mol": -57.0}, "starts_in_the_search": 9624, "series": ["Si–SiH₃, with H or SiH₃ on the centre, in which what changes is the number of SiH₃ groups on the centre", "Si(SiH₃)–SiH₃, with H or OH on the centre, in which what changes is the number of OH groups on the centre", "Si(SiH₃)–SiH₃, with H or F on the centre, in which what changes is the number of F groups on the centre", "MH₂ with two M′H₃ groups, one of which leaves, in which what changes is the elements M and M′", "SiH₂(SiH₃)–SiH₃ with each etchant"], "structures_ang": {"the separate cluster": ["Si 0.111 -1.782 0.814", "Si -0.860 0.305 0.353", "Si 0.521 1.559 -1.073", "H 0.327 -2.533 -0.451", "H 1.427 -1.596 1.481", "H -0.759 -2.597 1.703", "H -2.189 0.105 -0.289", "H -1.071 1.049 1.626", "H -0.070 2.893 -1.359", "H 0.709 0.839 -2.360", "H 1.854 1.757 -0.445"], "the reactants' complex": ["Si 1.925 -1.211 -2.301", "Si 1.679 -0.891 0.012", "Si 2.420 1.260 0.591", "O -1.132 1.516 -1.535", "N -0.391 0.856 3.200", "O -2.668 -1.581 0.300", "O -2.115 0.962 1.041", "O -1.839 -1.048 -2.261", "H 1.276 -0.107 -3.054", "H 3.374 -1.216 -2.641", "H 1.336 -2.502 -2.743", "H 2.503 -1.903 0.730", "H 0.263 -1.078 0.420", "H 3.801 1.466 0.078", "H 2.435 1.463 2.064", "H 1.538 2.288 -0.021", "H -2.613 -1.076 -2.843", "H -0.194 1.661 -1.727", "H 0.253 1.643 3.303", "H -0.960 0.833 4.050", "H 0.182 0.009 3.209", "H -2.013 -2.157 0.722", "H -2.466 -0.668 0.646", "H -1.643 1.242 0.226", "H -1.440 0.951 1.783", "H -1.333 0.612 -1.882", "H -2.176 -1.322 -1.370"], "saddle 1": ["Si 2.525 0.297 -1.826", "Si 1.608 0.166 0.332", "Si 2.238 -1.657 1.672", "O 0.179 -1.116 -0.498", "N -2.020 2.207 -0.453", "O -1.386 0.130 -2.180", "O -2.576 0.825 1.920", "O -1.699 -1.645 1.249", "H 3.899 0.879 -1.852", "H 1.688 1.156 -2.715", "H 2.610 -1.032 -2.497", "H 0.381 0.942 0.665", "H 2.587 1.185 0.979", "H 3.541 -1.458 2.373", "H 2.360 -2.923 0.893", "H 1.224 -1.922 2.735", "H -1.213 2.823 -0.311", "H 0.545 -1.925 -0.887", "H -2.814 2.767 -0.780", "H -3.521 0.751 2.124", "H -1.778 1.471 -1.169", "H -0.854 0.400 -2.944", "H -0.751 -0.382 -1.577", "H -2.264 1.735 0.453", "H -2.279 -0.102 1.714", "H -0.954 -1.483 0.582", "H -1.277 -2.090 1.998"], "intermediate 1": ["Si 2.646 0.346 -1.747", "Si 1.433 0.030 0.239", "Si 2.210 -1.597 1.745", "O 0.120 -1.126 -0.564", "N -2.249 2.124 -0.517", "O -1.372 0.183 -2.315", "O -2.769 0.678 1.831", "O -1.800 -1.763 1.154", "H 4.103 0.129 -1.496", "H 2.521 1.758 -2.220", "H 2.286 -0.511 -2.918", "H 0.270 0.906 0.580", "H 2.455 1.035 0.927", "H 3.703 -1.644 1.722", "H 1.739 -3.002 1.545", "H 1.836 -1.236 3.146", "H -1.520 2.827 -0.358", "H 0.500 -1.928 -0.954", "H -3.099 2.595 -0.842", "H -2.244 1.015 2.573", "H -1.918 1.437 -1.244", "H -0.790 0.512 -3.016", "H -0.776 -0.344 -1.700", "H -2.445 1.616 0.382", "H -2.399 -0.227 1.644", "H -1.053 -1.566 0.512", "H -1.387 -2.245 1.886"], "saddle 2": ["Si -0.891 0.621 -1.624", "Si 0.952 -0.755 -1.239", "Si -1.049 -2.785 -1.258", "O 0.194 2.855 1.484", "N -1.714 -1.122 1.897", "O 0.436 0.416 2.648", "O 2.339 0.320 -1.358", "O 2.314 2.763 -0.205", "H -1.800 0.637 -0.444", "H -0.551 2.056 -1.894", "H -1.681 0.157 -2.797", "H 1.321 -1.712 -2.318", "H 1.195 -1.163 0.164", "H -2.329 -3.118 -0.498", "H -0.318 -4.106 -1.090", "H -1.554 -2.938 -2.678", "H -0.892 -0.522 2.192", "H -0.605 2.948 0.944", "H -1.528 -1.534 0.967", "H -2.563 -0.549 1.842", "H -1.861 -1.877 2.576", "H 1.203 0.016 2.210", "H 0.335 1.307 2.220", "H 0.948 2.859 0.838", "H 2.610 0.520 -2.268", "H 2.348 1.852 -0.604", "H 3.140 2.854 0.292"], "intermediate 2": ["Si 1.887 -3.401 -0.398", "Si 1.517 -1.458 -1.672", "Si 0.116 -1.038 2.210", "O -0.569 3.460 1.019", "N -2.027 0.539 -1.312", "O 0.998 2.389 -0.951", "O -2.464 1.504 1.277", "O 0.614 -0.332 -0.840", "H 2.674 -3.128 0.832", "H 2.666 -4.357 -1.236", "H 0.612 -4.062 -0.019", "H 0.795 -1.809 -2.924", "H 2.823 -0.859 -2.064", "H -1.115 -0.405 2.860", "H 1.128 -0.647 3.276", "H -0.138 -2.469 2.657", "H -0.930 4.290 0.672", "H 0.016 3.111 0.299", "H -2.677 -0.199 -1.601", "H -2.071 1.309 -1.988", "H -2.282 0.893 -0.353", "H 1.940 2.579 -0.825", "H 0.926 1.405 -0.914", "H -2.040 0.831 1.840", "H -1.805 2.243 1.238", "H 0.459 -0.551 0.186", "H -1.054 0.162 -1.268"], "saddle 3": ["Si -2.091 2.581 1.965", "Si -1.818 0.250 1.953", "Si 0.143 -3.049 0.331", "O 2.885 -0.282 -1.699", "N 1.670 1.223 0.326", "O -0.733 -0.123 0.762", "O 0.617 -1.245 -2.872", "O -1.140 0.606 -1.838", "H -3.024 3.020 3.039", "H -2.631 3.049 0.659", "H -0.780 3.251 2.185", "H -1.331 -0.215 3.284", "H -3.129 -0.419 1.716", "H 0.227 -3.476 -1.129", "H -0.672 -4.207 0.871", "H 1.528 -3.466 0.783", "H 3.379 0.229 -2.358", "H 2.099 -0.646 -2.186", "H 0.764 0.738 0.543", "H 1.478 2.181 0.017", "H 2.255 1.257 1.167", "H 2.171 0.700 -0.436", "H -0.423 -1.227 0.633", "H -0.038 -0.577 -2.548", "H 0.418 -2.047 -2.357", "H -1.034 0.390 -0.877", "H -0.788 1.504 -1.933"], "the products' complex": ["Si 1.630 2.705 0.997", "Si 0.849 0.636 1.821", "Si 2.343 -1.254 -1.463", "O -0.548 0.185 1.142", "N -1.347 0.892 -1.288", "O -1.022 -2.315 0.440", "O -2.907 0.668 2.265", "O -1.386 -1.804 -2.215", "H 2.951 3.066 1.588", "H 0.686 3.815 1.314", "H 1.796 2.685 -0.484", "H 0.743 0.771 3.309", "H 1.942 -0.364 1.592", "H 3.682 -0.857 -0.961", "H 2.468 -1.718 -2.868", "H 1.807 -2.355 -0.628", "H -0.669 1.486 -1.774", "H 1.433 -0.089 -1.411", "H -1.442 -0.015 -1.792", "H -2.009 0.476 1.869", "H -1.006 0.675 -0.288", "H -0.201 -2.816 0.554", "H -0.802 -1.382 0.747", "H -2.252 1.372 -1.262", "H -3.233 -0.193 2.566", "H -1.276 -2.089 -1.270", "H -2.232 -2.182 -2.498"]}, "run_times": ["search by a learned potential (OrbMol-v2) plus a model of solvation (27 atoms): 766 s on 32 vCPUs (Intel Xeon).", "convergence of saddles, with the descents to their ends, by B3LYP-D4 in C-PCM water, in PySCF, 4 runs (27 atoms): 423 to 793 s each on 8 vCPUs (AMD EPYC).", "relaxation of the lowest candidates by B3LYP-D4 in C-PCM water, in PySCF, 5 runs (27 atoms): 110 to 498 s each on 8 vCPUs (AMD EPYC, Intel Xeon).", "vibrations by B3LYP-D4 in C-PCM water, in PySCF, 7 runs (27 atoms): 579 to 819 s each on 16 vCPUs (AMD EPYC).", "def2-TZVPD single points in PySCF, in four functionals in SMD water, and in ωB97M-V also in C-PCM and a vacuum, 14 runs (3 to 27 atoms): 18 to 1,009 s each on 4 vCPUs (AMD EPYC, Intel Xeon).", "search by a learned potential (OrbMol-v2) plus a model of solvation, 2 runs (11 to 16 atoms): 46 to 433 s each on 16 vCPUs (AMD EPYC).", "relaxation of the lowest candidates by B3LYP-D4 in C-PCM water, in PySCF, 5 runs (3 to 16 atoms): 15 to 155 s each on 4 vCPUs (AMD EPYC).", "vibrations by B3LYP-D4 in C-PCM water, in PySCF, 5 runs (3 to 16 atoms): 7 to 267 s each on 4 vCPUs (AMD EPYC).", "search by a learned potential (OrbMol-v2) plus a model of solvation, 3 runs (3 to 9 atoms): 10 to 26 s each on 4 vCPUs (AMD EPYC)."]}